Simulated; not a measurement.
{"formula": "VMoCr2", "space_group": "F-43m", "property": "orbital make-up of the electronic states", "method": {"name": "r²SCAN, with Löwdin's projections of the states", "program": "our DFT code", "known_error": "In our tests on 61 crystals, our DFT code and VASP agreed within 0.05 eV on a centre and 1 point on a share nine times in ten, but another choice of orbitals often changes a share by 10 to 60% of itself, and typically moves a centre by 0.1 eV, or by 0.3 for an early metal's d and 0.7 for a metal's p."}, "notes": ["Our DFT code projects the states on free atoms' orbitals, made orthogonal by Löwdin's method, and our own script averages over energy, so counts and shares are approximate.", "A shell's centre is the mean energy of the middle 80% of its filled states, over all its element's atoms, and its marks are the means around their 10% and 90% points. Its count includes its share of the bonds, so a formally empty shell has one too.", "Energies are from the Fermi level, and states are counted down to −17 eV. A shell may have gaps between its marks, so its centre is a mean and needn't be a level. Weight in a distant band can pull a mark far out, and the centre too.", "Densities of states are of both spins, and are converged to about 5%, except beside narrow peaks and in dips. Those at the Fermi level are averaged over about 0.1 eV, so beside a steep edge they take in its tail.", "The rest of the states lies in shells that aren't named, such as most elements' outer s, or in no orbital, as between the atoms. Most metals' empty p shells aren't projected on, so their neighbours' counts and shares take in part of that weight.", "The remaining notes are on the crystal's structure and ground state.", "r²SCAN puts the magnetic metals Cr, Fe and Co too low in energy beside many of their compounds, so one that has been made can seem unstable, most of all where that element is among its competing phases.", "r²SCAN can give a metal moments that are too large, or that the real one lacks, and can choose the wrong order."], "values": {"filled_shells": {"V 3d": {"electrons_per_atom": 3.9, "centre_eV": -1.48, "lower_mark_eV": -3.4, "upper_mark_eV": -0.3}, "Mo 4d": {"electrons_per_atom": 5.4, "centre_eV": -2.18, "lower_mark_eV": -3.8, "upper_mark_eV": -0.6}, "Cr 3d": {"electrons_per_atom": 5.0, "centre_eV": -1.87, "lower_mark_eV": -3.4, "upper_mark_eV": -0.5}}, "states_at_the_fermi_level_per_eV_per_atom": 0.91, "mean_states_per_eV_per_atom_in_ranges_from_the_fermi_level": {"−1.5 to 0 eV": 1.45, "−0.3 to 0 eV": 1.08, "0 to 0.3 eV": 0.59, "0 to 1.5 eV": 0.48}, "shares_at_the_fermi_level_percent": {"Cr 3d": 41, "V 3d": 29, "Mo 4d": 15, "the rest": 14}, "states_at_the_fermi_level_per_eV_per_atom_of_its_element": {"V 3d": 1.07, "Mo 4d": 0.56, "Cr 3d": 0.75}}, "structure": {"cell": {"a": 6.008}, "sites": [["V", "4a", 0, 0, 0], ["Mo", "4c", 0.25, 0.25, 0.25], ["Cr", "4b", 0.5, 0.5, 0.5], ["Cr", "4d", 0.75, 0.75, 0.75]], "relaxed_in": "r²SCAN", "starting_structure": "a calculated one from the Open Quantum Materials Database"}, "ground_state": {"method": "r²SCAN", "program": "our DFT code", "energy_above_hull_meV_per_atom": 121, "magnetic_order": "ferrimagnetic"}, "notes_on_the_results": {"notes": ["Within 1.5 eV of the Fermi level the density of states, per eV and atom and averaged over about 0.1 eV, is highest (1.95) at −0.85 eV. Within 1.5 eV of the Fermi level it is lowest (0.17) at +0.45 eV."]}, "run_times": {"this_property": ["Our DFT code, r²SCAN single point with density of states (4 atoms, 10×10×10 k-mesh, 19×19×19 k-mesh for the density of states, spin-polarised): 60 s on 4 vCPUs (Intel Xeon)."]}}